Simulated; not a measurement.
{"material": "Pd₃Sn on SiGe(110)", "family": "metallic compounds on silicon and germanium", "design": {"semiconductor": "SiGe", "face": "(110)", "contact": "Pd3Sn"}, "name": "Pd₃Sn on SiGe(110)", "semiconductor": "SiGe", "semiconductor_face": "(110)", "contact": "Pd3Sn", "contact_structure": "relaxed from COD 9004160", "contact_space_group": "Pm-3m", "spin": "none, so any magnetic order is left out", "terminating_element": null, "segregated_element": null, "method": "Periodic cells of alternating semiconductor and contact, each with two interfaces and its own orientation of the contact, which takes the strain. The learned potential PET-MAD chose each cell's endings and arrangement. Our DFT code then relaxed all but the semiconductor's middle in r²SCAN (PAW, 480 eV). A barrier joins r²SCAN's Fermi level to the bulk's HSE06 band edges through the electrostatic potential in that middle, with spin–orbit coupling in the valence edge. It and the interface energy are means of the cell's two interfaces. The interface energy is against the bulk semiconductor and the strained contact, whose strain energy is the learned potential's, at the chemical potentials given, and against the pure element for any added atoms. A relaxation has settled once its forces are under 0.12 eV/Å and the next step promises under 0.03 eV, or once they are under 0.35 eV/Å and two steps have gained under 0.03 eV.", "check_against_measurements": {"summary": "This method failed its comparison with measurements on such contacts. Against published barriers of 12 compound contacts on Si and Ge, half of them sputtered nitrides and most with one reading, it was 0.30 eV off (root mean square). The difference between two contacts was 0.36 eV off, which is worse than the 0.26 eV of predicting none, and had the right sign in only 7 of 18 pairs that differ by 0.2 eV or more. Three of the nitrides, including the worst miss, had an amorphous layer at the interface, which the calculation lacks, but it fails without them too. SiGe and interface energies are unchecked. So these values are this method's, and aren't known to be a real contact's.", "properties": {}}, "notes": ["every interface is clean and at 0 K; the search lets the outer 3 to 4 Å of each crystal mix, which for a reactive metal can take up most or all of the contact, as that may be only 11 Å thick", "the search is short and can miss the lowest arrangement, and the barriers have no image lowering or band bending", "the k-mesh is shifted to leave out the zone's centre, so states at a band's very edge aren't sampled; a negative barrier means that the Fermi level lies in the band, and its size is rough", "VASP supplied the band edges' small steps from the k-mesh to the true extrema, and the spin–orbit shift", "SiGe is an ordered crystal, which stands for the alloy with equal parts"], "caution": "Some of these results are doubtful; see the notes after them.", "electron_barrier_eV": 0.7, "hole_barrier_eV": 0.33, "hse06_band_gap_eV": 1.03, "interface_energy_J_per_m2": 0.19, "values_are": "means over the cells", "cells_without_a_result": 0, "barrier_standard_error_eV": 0.08, "barrier_standard_error_is": "from the 0.14 eV by which such a contact's cells usually scatter", "chemical_potentials_against_the_elements_eV": {"Si": 0.01, "Ge": 0.01, "Pd": -0.36, "Sn": -1.09}, "cells": [{"contact_face": "(110)", "contact_strains_percent": [-2.0, -2.0], "area_angstrom2": 65.2, "formula": "Ge37Pd44Si39Sn11", "electron_barrier_eV": 0.76, "hole_barrier_eV": 0.27, "interface_energy_J_per_m2": 0.07, "rough_electron_barriers_at_the_semiconductors_upper_and_lower_faces_from_the_field_in_its_middle_eV": [0.91, 0.62], "depth_of_the_deepest_atom_whose_bonding_differs_from_the_bulks_angstrom": 4.0, "k_mesh": [4, 4, 1], "largest_force_eV_per_angstrom": 0.066, "relaxation_settled": true, "thickest_mixed_layer_angstrom": 5.1, "contact_atoms": 55, "contact_atoms_over_3.6_angstrom_from_the_semiconductors": 15, "structure_from_the_learned_potential": {"lattice_angstrom": [[3.921, 5.545, 0.0], [-7.841, 5.545, 0.0], [-2.954, 3.39, 37.547]], "species": ["Pd", "Pd", "Pd", "Pd", "Pd", "Pd", "Sn", "Sn", "Pd", "Sn", "Pd", "Si", "Ge", "Si", "Pd", "Pd", "Pd", "Pd", "Si", "Pd", "Ge", "Pd", "Si", "Pd", "Si", "Ge", "Pd", "Ge", "Pd", "Ge", "Si", "Ge", "Si", "Si", "Ge", "Ge", "Si", "Si", "Si", "Ge", "Ge", "Ge", "Si", "Si", "Si", "Ge", "Ge", "Ge", "Si", "Si", "Si", "Ge", "Ge", "Ge", "Si", "Si", "Si", "Ge", "Ge", "Ge", "Si", "Si", "Si", "Ge", "Ge", "Ge", "Si", "Si", "Si", "Ge", "Ge", "Ge", "Si", "Si", "Si", "Ge", "Ge", "Ge", "Si", "Si", "Ge", "Ge", "Ge", "Si", "Ge", "Ge", "Ge", "Pd", "Pd", "Si", "Pd", "Si", "Si", "Si", "Pd", "Pd", "Pd", "Si", "Pd", "Pd", "Pd", "Si", "Ge", "Ge", "Sn", "Sn", "Si", "Pd", "Pd", "Pd", "Pd", "Pd", "Pd", "Pd", "Sn", "Pd", "Sn", "Pd", "Sn", "Pd", "Pd", "Pd", "Pd", "Pd", "Pd", "Pd", "Sn", "Pd", "Sn", "Pd", "Sn"], "cartesian_positions_angstrom": [[-5.706, 4.668, -15.874], [0.924, 2.876, -15.919], [-1.739, 1.972, -15.836], [-3.068, 5.588, -15.879], [-0.425, 6.45, -15.838], [-4.294, 9.215, -15.729], [-3.779, 3.32, -14.619], [1.587, 5.126, -14.525], [0.266, 0.681, -14.289], [-5.017, 6.894, -14.32], [-2.38, 7.701, -14.163], [-0.525, 3.068, -14.066], [-1.632, 5.24, -13.796], [-3.557, 9.615, -13.386], [0.26, 6.805, -12.831], [0.824, 2.782, -12.07], [-3.55, 3.951, -11.936], [2.635, 5.203, -11.965], [-1.75, 8.483, -11.923], [-6.095, 5.303, -11.764], [-1.602, 2.312, -11.763], [-2.014, 6.213, -11.388], [0.346, 4.972, -11.185], [-4.218, 7.889, -11.84], [-4.015, 5.543, -10.174], [-5.872, 7.248, -9.975], [1.624, 6.636, -9.726], [0.004, 0.104, -9.828], [-1.443, 3.997, -9.886], [-0.825, 6.493, -9.223], [-1.839, 8.262, -7.841], [-3.907, 4.25, -7.952], [-2.069, 2.642, -7.899], [1.969, 2.84, -7.875], [-3.832, 9.634, -7.906], [-0.084, 4.104, -7.755], [-3.917, 5.556, -5.924], [-7.812, 5.505, -5.931], [-0.027, 5.542, -5.86], [-1.957, 6.949, -5.849], [-5.876, 6.948, -5.916], [1.96, 6.884, -5.878], [-1.96, 8.317, -3.921], [-5.881, 8.317, -3.921], [-1.96, 2.772, -3.921], [-3.921, 4.158, -3.921], [-3.921, 9.703, -3.921], [0.0, 4.158, -3.921], [-3.921, 5.545, -1.96], [0.0, 0.0, -1.96], [0.0, 5.545, -1.96], [-1.96, 6.931, -1.96], [-5.881, 6.931, -1.96], [1.96, 6.931, -1.96], [-1.96, 8.317, 0.0], [-5.881, 8.317, 0.0], [-1.96, 2.772, 0.0], [-3.921, 4.158, 0.0], [-3.921, 9.703, 0.0], [0.0, 4.158, 0.0], [-3.921, 5.545, 1.96], [-7.841, 5.545, 1.96], [0.0, 5.545, 1.96], [-1.96, 6.931, 1.96], [-5.881, 6.931, 1.96], [1.96, 6.931, 1.96], [-1.96, 8.317, 3.921], [1.96, 2.772, 3.921], [-1.96, 2.772, 3.921], [-3.921, 4.158, 3.921], [-3.921, 9.703, 3.921], [0.0, 4.158, 3.921], [-3.907, 5.502, 5.926], [-7.856, 5.585, 5.85], [-0.004, 5.522, 5.926], [-1.967, 6.903, 5.847], [-5.859, 6.909, 5.854], [1.939, 6.941, 5.915], [-1.95, 8.333, 7.75], [1.994, 2.852, 7.758], [-3.873, 9.768, 7.793], [-0.088, 4.122, 7.902], [-3.892, 4.151, 7.936], [-2.003, 2.622, 8.006], [-5.719, 7.019, 9.748], [-2.174, 7.059, 9.769], [-0.063, 0.268, 9.765], [1.818, 4.104, 9.932], [1.676, 6.956, 10.045], [-0.388, 5.347, 10.102], [-4.007, 5.269, 10.192], [-2.105, 3.658, 10.695], [-2.11, 9.292, 10.949], [-5.444, 8.438, 11.935], [-4.003, 10.379, 12.062], [-4.082, 3.281, 12.24], [0.852, 5.34, 12.286], [-4.405, 6.311, 12.35], [-2.098, 5.407, 12.388], [-1.444, 2.388, 12.744], [-2.772, 8.07, 13.187], [-5.818, 4.832, 13.584], [0.687, 3.202, 13.636], [-0.493, 6.838, 13.697], [2.526, 5.717, 14.414], [-2.761, 3.925, 14.558], [-4.197, 7.557, 14.992], [-3.298, 9.776, 15.51], [-2.123, 6.391, 15.583], [-0.721, 2.51, 15.667], [-4.755, 5.375, 15.764], [1.888, 3.363, 15.802], [0.559, 7.12, 15.926], [-2.713, 3.977, 17.261], [-1.383, 8.541, 17.294], [-3.986, 7.621, 17.358], [-6.683, 6.643, 17.271], [2.561, 5.696, 17.219], [-0.125, 4.832, 17.25], [-2.025, 6.234, 18.712], [0.606, 7.133, 18.79], [-3.352, 9.908, 18.744], [-4.669, 5.311, 18.747], [-0.757, 2.528, 18.673], [1.85, 3.451, 18.723], [-1.362, 8.538, 20.188], [-4.034, 7.614, 20.199], [-6.669, 6.68, 20.152], [2.518, 5.729, 20.197], [-0.109, 4.815, 20.184], [-2.715, 3.92, 20.207]]}, "structure_relaxed_in_r2scan": {"lattice_angstrom": [[3.921, 5.545, 0.0], [-7.841, 5.545, 0.0], [-2.835, 3.494, 37.471]], "species": ["Pd", "Pd", "Pd", "Pd", "Pd", "Pd", "Sn", "Sn", "Pd", "Sn", "Pd", "Si", "Ge", "Si", "Pd", "Pd", "Pd", "Pd", "Si", "Pd", "Ge", "Pd", "Si", "Pd", "Si", "Ge", "Pd", "Ge", "Pd", "Ge", "Si", "Ge", "Si", "Si", "Ge", "Ge", "Si", "Si", "Si", "Ge", "Ge", "Ge", "Si", "Si", "Si", "Ge", "Ge", "Ge", "Si", "Si", "Si", "Ge", "Ge", "Ge", "Si", "Si", "Si", "Ge", "Ge", "Ge", "Si", "Si", "Si", "Ge", "Ge", "Ge", "Si", "Si", "Si", "Ge", "Ge", "Ge", "Si", "Si", "Si", "Ge", "Ge", "Ge", "Si", "Si", "Ge", "Ge", "Ge", "Si", "Ge", "Ge", "Ge", "Pd", "Pd", "Si", "Pd", "Si", "Si", "Si", "Pd", "Pd", "Pd", "Si", "Pd", "Pd", "Pd", "Si", "Ge", "Ge", "Sn", "Sn", "Si", "Pd", "Pd", "Pd", "Pd", "Pd", "Pd", "Pd", "Sn", "Pd", "Sn", "Pd", "Sn", "Pd", "Pd", "Pd", "Pd", "Pd", "Pd", "Pd", "Sn", "Pd", "Sn", "Pd", "Sn"], "cartesian_positions_angstrom": [[-5.808, 4.564, -15.767], [0.815, 2.782, -15.89], [-1.837, 1.885, -15.818], [-3.2, 5.523, -15.831], [-0.537, 6.364, -15.793], [-4.385, 9.136, -15.694], [-3.864, 3.222, -14.515], [1.506, 5.048, -14.49], [0.163, 0.635, -14.195], [-5.13, 6.836, -14.304], [-2.496, 7.639, -14.055], [-0.623, 2.972, -14.034], [-1.708, 5.148, -13.818], [-3.673, 9.568, -13.337], [0.231, 6.694, -12.749], [0.683, 2.706, -12.026], [-3.754, 3.807, -11.773], [2.496, 5.117, -11.877], [-1.946, 8.399, -11.759], [-6.306, 5.176, -11.594], [-1.739, 2.346, -11.55], [-2.257, 6.104, -11.565], [0.193, 4.854, -11.089], [-4.402, 7.839, -11.828], [-4.143, 5.506, -10.145], [-5.973, 7.201, -9.934], [1.453, 6.527, -9.632], [-0.158, 0.121, -9.719], [-1.645, 4.294, -9.658], [-1.01, 6.925, -9.573], [-1.861, 8.343, -7.82], [-3.882, 4.282, -7.9], [-2.039, 2.596, -7.897], [1.974, 2.786, -7.838], [-3.876, 9.645, -7.85], [-0.055, 4.027, -7.738], [-3.884, 5.582, -5.89], [-7.821, 5.515, -5.897], [-0.013, 5.522, -5.88], [-1.92, 6.954, -5.861], [-5.873, 6.924, -5.885], [1.957, 6.882, -5.849], [-1.96, 8.317, -3.921], [-5.881, 8.317, -3.921], [-1.96, 2.772, -3.921], [-3.921, 4.158, -3.921], [-3.921, 9.703, -3.921], [0.0, 4.158, -3.921], [-3.921, 5.545, -1.96], [0.0, 0.0, -1.96], [0.0, 5.545, -1.96], [-1.96, 6.931, -1.96], [-5.881, 6.931, -1.96], [1.96, 6.931, -1.96], [-1.96, 8.317, 0.0], [-5.881, 8.317, 0.0], [-1.96, 2.772, 0.0], [-3.921, 4.158, 0.0], [-3.921, 9.703, 0.0], [0.0, 4.158, 0.0], [-3.921, 5.545, 1.96], [-7.841, 5.545, 1.96], [0.0, 5.545, 1.96], [-1.96, 6.931, 1.96], [-5.881, 6.931, 1.96], [1.96, 6.931, 1.96], [-1.96, 8.317, 3.921], [1.96, 2.772, 3.921], [-1.96, 2.772, 3.921], [-3.921, 4.158, 3.921], [-3.921, 9.703, 3.921], [0.0, 4.158, 3.921], [-3.899, 5.508, 5.917], [-7.857, 5.588, 5.846], [0.001, 5.537, 5.887], [-1.961, 6.91, 5.838], [-5.856, 6.906, 5.85], [1.944, 6.938, 5.898], [-1.924, 8.338, 7.746], [2.002, 2.83, 7.754], [-3.862, 9.764, 7.792], [-0.098, 4.13, 7.85], [-3.879, 4.16, 7.931], [-1.997, 2.632, 7.966], [-5.748, 6.996, 9.757], [-2.166, 7.076, 9.764], [-0.042, 0.206, 9.841], [1.822, 4.1, 9.909], [1.678, 6.97, 10.017], [-0.373, 5.359, 10.041], [-3.995, 5.271, 10.203], [-2.093, 3.686, 10.645], [-2.117, 9.281, 10.958], [-5.639, 8.452, 11.929], [-4.022, 10.307, 12.138], [-4.078, 3.218, 12.199], [0.82, 5.368, 12.223], [-4.455, 6.354, 12.315], [-2.167, 5.359, 12.424], [-1.421, 2.417, 12.689], [-2.736, 8.005, 13.198], [-5.825, 4.811, 13.548], [0.636, 3.261, 13.693], [-0.495, 6.78, 13.698], [2.462, 5.74, 14.369], [-2.812, 3.859, 14.559], [-4.21, 7.574, 14.977], [-3.346, 9.802, 15.446], [-2.169, 6.352, 15.557], [-0.766, 2.526, 15.681], [-4.78, 5.384, 15.731], [1.882, 3.363, 15.823], [0.521, 7.083, 15.944], [-2.736, 3.98, 17.256], [-1.407, 8.552, 17.266], [-3.987, 7.633, 17.33], [-6.69, 6.651, 17.263], [2.58, 5.698, 17.201], [-0.124, 4.812, 17.27], [-2.021, 6.246, 18.675], [0.611, 7.133, 18.763], [-3.344, 9.925, 18.73], [-4.679, 5.335, 18.718], [-0.754, 2.524, 18.668], [1.858, 3.449, 18.718], [-1.348, 8.545, 20.153], [-4.022, 7.635, 20.161], [-6.666, 6.706, 20.17], [2.524, 5.738, 20.146], [-0.113, 4.817, 20.165], [-2.699, 3.92, 20.16]]}}, {"contact_face": "(100)", "contact_strains_percent": [3.9, -2.0], "area_angstrom2": 65.2, "formula": "Ge37Pd48Si38Sn12", "electron_barrier_eV": 0.6, "hole_barrier_eV": 0.44, "interface_energy_J_per_m2": 0.2, "depth_of_the_deepest_atom_whose_bonding_differs_from_the_bulks_angstrom": 5.9, "k_mesh": [6, 2, 1], "largest_force_eV_per_angstrom": 0.117, "relaxation_settled": true, "thickest_mixed_layer_angstrom": 3.6, "contact_atoms": 60, "contact_atoms_over_3.6_angstrom_from_the_semiconductors": 29, "structure_from_the_learned_potential": {"lattice_angstrom": [[0.0, 5.545, 0.0], [-11.762, 0.0, 0.0], [-6.07, -1.854, 38.161]], "species": ["Sn", "Pd", "Sn", "Pd", "Sn", "Pd", "Sn", "Pd", "Pd", "Pd", "Pd", "Pd", "Pd", "Pd", "Pd", "Si", "Si", "Si", "Pd", "Ge", "Ge", "Ge", "Pd", "Pd", "Ge", "Si", "Si", "Ge", "Ge", "Si", "Si", "Si", "Ge", "Si", "Ge", "Ge", "Si", "Si", "Si", "Ge", "Ge", "Ge", "Si", "Si", "Si", "Ge", "Ge", "Ge", "Si", "Si", "Si", "Ge", "Ge", "Ge", "Si", "Si", "Si", "Ge", "Ge", "Ge", "Si", "Si", "Si", "Ge", "Ge", "Ge", "Si", "Si", "Si", "Ge", "Ge", "Ge", "Si", "Si", "Si", "Ge", "Ge", "Ge", "Ge", "Ge", "Ge", "Si", "Si", "Si", "Pd", "Si", "Pd", "Si", "Pd", "Ge", "Pd", "Si", "Ge", "Pd", "Pd", "Pd", "Si", "Ge", "Si", "Pd", "Ge", "Pd", "Pd", "Pd", "Pd", "Sn", "Pd", "Pd", "Sn", "Sn", "Sn", "Pd", "Pd", "Pd", "Pd", "Pd", "Pd", "Pd", "Pd", "Pd", "Pd", "Pd", "Pd", "Sn", "Sn", "Sn", "Sn", "Pd", "Pd", "Pd", "Pd", "Pd", "Pd", "Pd", "Pd"], "cartesian_positions_angstrom": [[-0.545, 4.476, -15.889], [-3.454, 4.515, -15.788], [-9.343, 1.743, -15.738], [-0.649, 1.697, -15.766], [-6.391, 4.495, -15.693], [-6.44, 1.67, -15.67], [-3.51, 1.696, -15.742], [-9.301, 4.552, -15.664], [-10.952, 3.201, -13.816], [-4.822, 3.059, -13.776], [-7.836, 3.113, -13.657], [-4.863, 0.266, -13.601], [-10.839, 0.42, -13.592], [-1.906, 5.026, -13.486], [-7.912, 0.389, -13.433], [-1.196, 1.753, -13.5], [-6.216, 1.772, -12.35], [-9.449, 1.904, -12.25], [-2.991, 1.862, -12.013], [-6.585, 4.402, -11.897], [-3.646, 4.292, -11.906], [-0.199, 4.527, -11.79], [-9.362, 4.277, -11.618], [-0.085, 2.083, -11.437], [-5.97, 1.324, -9.929], [-3.903, 5.593, -9.876], [-7.863, 5.319, -9.877], [-9.714, 1.363, -9.807], [-1.958, 1.488, -9.734], [-0.013, 0.068, -9.681], [-5.876, 2.748, -7.947], [-9.769, 2.77, -7.843], [-3.945, 4.195, -7.888], [-1.984, 2.836, -7.802], [-7.815, 4.128, -7.815], [-11.74, 4.138, -7.789], [0.005, 0.013, -5.866], [-7.82, 0.002, -5.883], [-3.941, -0.003, -5.894], [-1.974, 1.386, -5.881], [-9.786, 1.382, -5.881], [-5.873, 1.408, -5.919], [-9.802, 2.772, -3.921], [-5.881, 2.772, -3.921], [-1.96, 2.772, -3.921], [0.0, 4.158, -3.921], [-7.841, 4.158, -3.921], [-3.921, 4.158, -3.921], [-7.841, 0.0, -1.96], [-3.921, 0.0, -1.96], [0.0, 0.0, -1.96], [-9.802, 1.386, -1.96], [-5.881, 1.386, -1.96], [-1.96, 1.386, -1.96], [-5.881, 2.772, 0.0], [-1.96, 2.772, 0.0], [-9.802, 2.772, 0.0], [-7.841, 4.158, 0.0], [-3.921, 4.158, 0.0], [0.0, 4.158, 0.0], [-3.921, 0.0, 1.96], [0.0, 0.0, 1.96], [-7.841, 0.0, 1.96], [-5.881, 1.386, 1.96], [-1.96, 1.386, 1.96], [-9.802, 1.386, 1.96], [-1.96, 2.772, 3.921], [-9.802, 2.772, 3.921], [-5.881, 2.772, 3.921], [-3.921, 4.158, 3.921], [0.0, 4.158, 3.921], [-7.841, 4.158, 3.921], [-0.004, 0.049, 5.84], [-7.841, -0.073, 5.977], [-3.937, 0.049, 5.832], [-1.972, 1.424, 5.902], [-9.772, 1.373, 5.903], [-5.921, 1.375, 5.892], [-11.707, 4.118, 7.686], [-3.905, 4.204, 7.744], [-7.73, 4.088, 8.015], [-1.956, 2.791, 7.927], [-9.759, 2.698, 7.96], [-5.648, 2.57, 8.009], [-9.635, 0.292, 8.683], [-3.976, 0.846, 9.125], [-5.704, 4.603, 9.848], [-0.259, 5.197, 9.84], [-2.649, 4.427, 10.004], [-11.004, 1.958, 10.057], [-1.806, 1.65, 9.987], [-8.021, 5.43, 10.361], [-6.324, 1.734, 10.266], [-10.214, 5.376, 11.472], [-4.006, 0.741, 11.603], [-0.565, 3.586, 11.802], [-10.024, 2.805, 12.1], [-3.026, 3.026, 12.044], [-6.009, 5.335, 12.276], [-5.508, 2.99, 12.223], [-1.545, 0.35, 12.187], [-8.009, 1.312, 12.511], [-8.05, 4.069, 12.482], [-0.582, 5.411, 14.347], [-9.612, 2.624, 14.449], [-9.525, 5.425, 14.471], [-3.682, 2.733, 14.403], [-6.578, 5.387, 14.562], [-0.716, 2.634, 14.456], [-3.686, 5.467, 14.491], [-6.648, 2.601, 14.649], [-2.178, 1.265, 16.364], [-11.03, 4.032, 16.435], [-8.115, 1.23, 16.541], [-5.111, 4.018, 16.51], [-5.095, 1.253, 16.482], [-2.166, 4.041, 16.39], [-11.038, 1.252, 16.445], [-8.115, 4.007, 16.519], [-3.599, 2.629, 18.44], [-0.769, 5.435, 18.429], [-9.633, 2.634, 18.462], [-6.566, 5.417, 18.468], [-3.618, 5.408, 18.444], [-0.737, 2.651, 18.431], [-9.615, 5.405, 18.458], [-6.591, 2.638, 18.466], [-2.181, 1.265, 20.479], [-11.069, 4.032, 20.432], [-8.112, 1.242, 20.386], [-5.101, 4.021, 20.443], [-5.087, 1.249, 20.443], [-2.191, 4.033, 20.444], [-11.063, 1.249, 20.46], [-8.101, 4.023, 20.368]]}, "structure_relaxed_in_r2scan": {"lattice_angstrom": [[0.0, 5.545, 0.0], [-11.762, 0.0, 0.0], [-6.044, -1.868, 38.14]], "species": ["Sn", "Pd", "Sn", "Pd", "Sn", "Pd", "Sn", "Pd", "Pd", "Pd", "Pd", "Pd", "Pd", "Pd", "Pd", "Si", "Si", "Si", "Pd", "Ge", "Ge", "Ge", "Pd", "Pd", "Ge", "Si", "Si", "Ge", "Ge", "Si", "Si", "Si", "Ge", "Si", "Ge", "Ge", "Si", "Si", "Si", "Ge", "Ge", "Ge", "Si", "Si", "Si", "Ge", "Ge", "Ge", "Si", "Si", "Si", "Ge", "Ge", "Ge", "Si", "Si", "Si", "Ge", "Ge", "Ge", "Si", "Si", "Si", "Ge", "Ge", "Ge", "Si", "Si", "Si", "Ge", "Ge", "Ge", "Si", "Si", "Si", "Ge", "Ge", "Ge", "Ge", "Ge", "Ge", "Si", "Si", "Si", "Pd", "Si", "Pd", "Si", "Pd", "Ge", "Pd", "Si", "Ge", "Pd", "Pd", "Pd", "Si", "Ge", "Si", "Pd", "Ge", "Pd", "Pd", "Pd", "Pd", "Sn", "Pd", "Pd", "Sn", "Sn", "Sn", "Pd", "Pd", "Pd", "Pd", "Pd", "Pd", "Pd", "Pd", "Pd", "Pd", "Pd", "Pd", "Sn", "Sn", "Sn", "Sn", "Pd", "Pd", "Pd", "Pd", "Pd", "Pd", "Pd", "Pd"], "cartesian_positions_angstrom": [[-0.562, 4.464, -15.917], [-3.499, 4.512, -15.801], [-9.324, 1.719, -15.74], [-0.738, 1.67, -15.729], [-6.385, 4.479, -15.708], [-6.443, 1.645, -15.69], [-3.558, 1.686, -15.778], [-9.26, 4.535, -15.655], [-10.971, 3.21, -13.82], [-4.817, 3.049, -13.771], [-7.818, 3.071, -13.68], [-4.884, 0.251, -13.604], [-10.799, 0.431, -13.597], [-1.888, 5.064, -13.537], [-7.889, 0.325, -13.324], [-1.141, 1.769, -13.439], [-6.221, 1.757, -12.35], [-9.415, 1.91, -12.251], [-2.955, 1.916, -11.997], [-6.541, 4.283, -11.77], [-3.61, 4.362, -11.924], [-0.186, 4.583, -11.805], [-9.344, 4.223, -11.585], [-0.034, 2.129, -11.389], [-5.994, 1.344, -9.94], [-3.924, 5.597, -9.866], [-7.867, 5.299, -9.887], [-9.714, 1.363, -9.782], [-1.96, 1.491, -9.722], [-0.04, 0.067, -9.646], [-5.884, 2.746, -7.933], [-9.777, 2.754, -7.816], [-3.957, 4.205, -7.877], [-1.991, 2.844, -7.796], [-7.828, 4.123, -7.818], [-11.741, 4.131, -7.776], [-0.002, 0.013, -5.862], [-7.826, -0.003, -5.884], [-3.944, 0.0, -5.885], [-1.981, 1.387, -5.881], [-9.794, 1.371, -5.868], [-5.877, 1.402, -5.913], [-9.802, 2.772, -3.921], [-5.881, 2.772, -3.921], [-1.96, 2.772, -3.921], [0.0, 4.158, -3.921], [-7.841, 4.158, -3.921], [-3.921, 4.158, -3.921], [-7.841, 0.0, -1.96], [-3.921, 0.0, -1.96], [0.0, 0.0, -1.96], [-9.802, 1.386, -1.96], [-5.881, 1.386, -1.96], [-1.96, 1.386, -1.96], [-5.881, 2.772, 0.0], [-1.96, 2.772, 0.0], [-9.802, 2.772, 0.0], [-7.841, 4.158, 0.0], [-3.921, 4.158, 0.0], [0.0, 4.158, 0.0], [-3.921, 0.0, 1.96], [0.0, 0.0, 1.96], [-7.841, 0.0, 1.96], [-5.881, 1.386, 1.96], [-1.96, 1.386, 1.96], [-9.802, 1.386, 1.96], [-1.96, 2.772, 3.921], [-9.802, 2.772, 3.921], [-5.881, 2.772, 3.921], [-3.921, 4.158, 3.921], [0.0, 4.158, 3.921], [-7.841, 4.158, 3.921], [-0.014, 0.047, 5.836], [-7.858, -0.046, 5.951], [-3.954, 0.073, 5.817], [-1.975, 1.424, 5.892], [-9.795, 1.385, 5.904], [-5.948, 1.407, 5.909], [-11.702, 4.159, 7.722], [-3.845, 4.185, 7.715], [-7.78, 4.182, 8.011], [-1.899, 2.766, 7.91], [-9.767, 2.771, 7.961], [-5.483, 2.453, 8.058], [-9.553, 0.45, 8.582], [-3.914, 0.843, 9.028], [-5.67, 4.497, 9.648], [-0.284, 5.204, 9.885], [-2.658, 4.379, 9.998], [-10.987, 1.913, 10.082], [-1.792, 1.633, 9.99], [-7.981, 5.408, 10.286], [-6.406, 1.734, 10.251], [-10.137, 5.287, 11.35], [-4.104, 0.725, 11.415], [-0.542, 3.622, 11.799], [-10.029, 2.826, 12.097], [-2.962, 2.929, 12.063], [-6.034, 5.291, 12.178], [-5.448, 2.991, 12.154], [-1.691, 0.294, 12.206], [-7.982, 1.276, 12.493], [-8.024, 4.021, 12.461], [-0.609, 5.38, 14.349], [-9.575, 2.578, 14.426], [-9.51, 5.377, 14.506], [-3.714, 2.683, 14.422], [-6.524, 5.345, 14.521], [-0.718, 2.61, 14.443], [-3.664, 5.42, 14.499], [-6.616, 2.582, 14.634], [-2.183, 1.218, 16.361], [-11.012, 3.987, 16.405], [-8.087, 1.196, 16.507], [-5.096, 3.982, 16.525], [-5.108, 1.218, 16.472], [-2.17, 3.982, 16.408], [-11.027, 1.213, 16.42], [-8.077, 3.98, 16.503], [-3.62, 2.575, 18.447], [-0.745, 5.4, 18.394], [-9.607, 2.599, 18.417], [-6.544, 5.39, 18.465], [-3.607, 5.382, 18.431], [-0.74, 2.611, 18.399], [-9.597, 5.38, 18.425], [-6.574, 2.605, 18.455], [-2.154, 1.227, 20.457], [-11.068, 3.994, 20.374], [-8.109, 1.222, 20.367], [-5.086, 3.985, 20.449], [-5.077, 1.198, 20.485], [-2.179, 3.996, 20.401], [-11.05, 1.217, 20.413], [-8.105, 3.997, 20.335]]}}, {"contact_face": "(110)", "contact_strains_percent": [-2.0, -2.0], "area_angstrom2": 43.5, "formula": "Ge25Pd34Si25Sn8", "electron_barrier_eV": 0.74, "hole_barrier_eV": 0.29, "interface_energy_J_per_m2": 0.31, "rough_electron_barriers_at_the_semiconductors_upper_and_lower_faces_from_the_field_in_its_middle_eV": [0.66, 0.82], "depth_of_the_deepest_atom_whose_bonding_differs_from_the_bulks_angstrom": 6.0, "k_mesh": [4, 4, 1], "largest_force_eV_per_angstrom": 0.033, "relaxation_settled": true, "thickest_mixed_layer_angstrom": 7.0, "contact_atoms": 42, "contact_atoms_over_3.6_angstrom_from_the_semiconductors": 18, "structure_from_the_learned_potential": {"lattice_angstrom": [[3.921, 5.545, 0.0], [-3.921, 5.545, 0.0], [0.769, -3.193, 38.573]], "species": ["Pd", "Pd", "Pd", "Pd", "Sn", "Sn", "Pd", "Pd", "Pd", "Pd", "Pd", "Pd", "Si", "Ge", "Pd", "Ge", "Ge", "Si", "Pd", "Si", "Si", "Si", "Ge", "Ge", "Si", "Si", "Ge", "Ge", "Si", "Si", "Ge", "Ge", "Si", "Si", "Ge", "Ge", "Si", "Si", "Ge", "Ge", "Si", "Si", "Ge", "Ge", "Si", "Si", "Ge", "Ge", "Si", "Si", "Ge", "Ge", "Ge", "Si", "Ge", "Pd", "Pd", "Si", "Ge", "Ge", "Ge", "Pd", "Pd", "Pd", "Si", "Ge", "Pd", "Si", "Pd", "Si", "Pd", "Si", "Pd", "Pd", "Sn", "Sn", "Pd", "Pd", "Pd", "Pd", "Pd", "Pd", "Sn", "Sn", "Pd", "Pd", "Pd", "Pd", "Pd", "Pd", "Sn", "Sn"], "cartesian_positions_angstrom": [[-2.085, 5.443, -15.68], [1.813, 5.455, -15.647], [-2.113, 8.226, -15.63], [1.841, 8.223, -15.611], [-0.134, 6.873, -14.228], [-0.124, 1.311, -14.222], [-0.152, 9.608, -14.237], [-0.128, 4.029, -14.159], [-2.032, 5.532, -12.767], [1.767, 5.504, -12.724], [1.586, 8.322, -12.412], [-1.782, 8.304, -12.217], [-0.059, 9.946, -11.878], [-0.118, 3.878, -11.726], [-0.141, 1.297, -11.317], [1.507, 7.15, -10.235], [-1.92, 7.137, -9.986], [-0.171, 5.454, -9.875], [2.486, 4.548, -9.95], [-0.152, 0.78, -8.936], [2.183, 8.095, -7.996], [-1.884, 8.39, -7.895], [0.031, 4.187, -7.845], [0.182, 9.656, -7.838], [-3.909, 5.534, -5.893], [-0.02, 5.558, -5.882], [-1.967, 6.959, -5.902], [1.961, 6.916, -5.886], [-1.96, 8.317, -3.921], [-1.96, 2.772, -3.921], [0.0, 9.703, -3.921], [0.0, 4.158, -3.921], [0.0, 0.0, -1.96], [0.0, 5.545, -1.96], [-1.96, 6.931, -1.96], [1.96, 6.931, -1.96], [-1.96, 8.317, 0.0], [-1.96, 2.772, 0.0], [0.0, 9.703, 0.0], [0.0, 4.158, 0.0], [-3.921, 5.545, 1.96], [0.0, 5.545, 1.96], [-1.96, 6.931, 1.96], [1.96, 6.931, 1.96], [1.96, 2.772, 3.921], [-1.96, 2.772, 3.921], [0.0, 9.703, 3.921], [0.0, 4.158, 3.921], [-3.967, 5.55, 5.93], [-0.008, 5.612, 5.807], [-2.002, 6.922, 5.861], [1.96, 6.991, 5.946], [0.058, 4.159, 7.659], [2.002, 2.684, 7.905], [-0.118, 9.914, 8.042], [0.35, 7.217, 8.042], [-0.772, 1.647, 8.293], [1.939, 9.149, 9.019], [-2.802, 7.748, 10.122], [-0.508, 5.597, 9.809], [2.744, 5.424, 10.123], [-1.297, 2.496, 11.0], [0.943, 4.284, 11.506], [-1.464, 6.708, 12.029], [-3.665, 5.781, 12.058], [1.062, 6.64, 12.476], [0.216, 8.965, 12.315], [-1.41, 4.314, 12.585], [0.109, 2.218, 13.407], [-1.579, 8.504, 13.815], [2.565, 5.354, 13.904], [-1.336, 3.741, 14.874], [0.274, 9.066, 15.324], [0.889, 3.666, 15.614], [0.669, 6.428, 15.635], [-3.344, 6.387, 15.697], [-1.341, 5.09, 16.887], [2.625, 5.1, 17.138], [-1.291, 7.809, 17.21], [-1.387, 2.361, 16.987], [-3.29, 6.452, 18.547], [0.648, 6.421, 18.562], [0.631, 9.216, 18.567], [0.633, 3.67, 18.556], [-1.317, 2.284, 19.986], [-1.334, 7.811, 20.057], [-1.332, 5.038, 19.953], [2.601, 5.048, 20.033], [0.643, 9.211, 21.461], [0.626, 3.688, 21.478], [0.634, 6.432, 21.435], [-3.284, 6.433, 21.45]]}, "structure_relaxed_in_r2scan": {"lattice_angstrom": [[3.921, 5.545, 0.0], [-3.921, 5.545, 0.0], [0.818, -3.215, 38.586]], "species": ["Pd", "Pd", "Pd", "Pd", "Sn", "Sn", "Pd", "Pd", "Pd", "Pd", "Pd", "Pd", "Si", "Ge", "Pd", "Ge", "Ge", "Si", "Pd", "Si", "Si", "Si", "Ge", "Ge", "Si", "Si", "Ge", "Ge", "Si", "Si", "Ge", "Ge", "Si", "Si", "Ge", "Ge", "Si", "Si", "Ge", "Ge", "Si", "Si", "Ge", "Ge", "Si", "Si", "Ge", "Ge", "Si", "Si", "Ge", "Ge", "Ge", "Si", "Ge", "Pd", "Pd", "Si", "Ge", "Ge", "Ge", "Pd", "Pd", "Pd", "Si", "Ge", "Pd", "Si", "Pd", "Si", "Pd", "Si", "Pd", "Pd", "Sn", "Sn", "Pd", "Pd", "Pd", "Pd", "Pd", "Pd", "Sn", "Sn", "Pd", "Pd", "Pd", "Pd", "Pd", "Pd", "Sn", "Sn"], "cartesian_positions_angstrom": [[-2.123, 5.446, -15.672], [1.816, 5.454, -15.635], [-2.14, 8.227, -15.593], [1.831, 8.234, -15.613], [-0.134, 6.875, -14.253], [-0.155, 1.336, -14.214], [-0.172, 9.614, -14.212], [-0.155, 4.049, -14.136], [-2.05, 5.58, -12.78], [1.735, 5.538, -12.702], [1.595, 8.363, -12.43], [-1.802, 8.34, -12.215], [-0.068, 9.972, -11.861], [-0.143, 3.932, -11.688], [-0.146, 1.309, -11.328], [1.516, 7.191, -10.229], [-1.919, 7.098, -10.005], [-0.126, 5.446, -9.815], [2.541, 4.526, -9.895], [-0.159, 0.819, -8.899], [2.144, 8.119, -7.975], [-1.893, 8.357, -7.879], [0.023, 4.158, -7.793], [0.154, 9.637, -7.79], [-3.911, 5.522, -5.877], [-0.012, 5.562, -5.857], [-1.968, 6.946, -5.905], [1.96, 6.918, -5.892], [-1.96, 8.317, -3.921], [-1.96, 2.772, -3.921], [0.0, 9.703, -3.921], [0.0, 4.158, -3.921], [0.0, 0.0, -1.96], [0.0, 5.545, -1.96], [-1.96, 6.931, -1.96], [1.96, 6.931, -1.96], [-1.96, 8.317, 0.0], [-1.96, 2.772, 0.0], [0.0, 9.703, 0.0], [0.0, 4.158, 0.0], [-3.921, 5.545, 1.96], [0.0, 5.545, 1.96], [-1.96, 6.931, 1.96], [1.96, 6.931, 1.96], [1.96, 2.772, 3.921], [-1.96, 2.772, 3.921], [0.0, 9.703, 3.921], [0.0, 4.158, 3.921], [-3.986, 5.536, 5.9], [-0.036, 5.632, 5.783], [-2.036, 6.933, 5.867], [1.959, 6.977, 5.93], [-0.025, 4.149, 7.601], [1.928, 2.779, 7.875], [-0.199, 9.964, 8.043], [0.241, 7.223, 7.944], [-0.895, 1.655, 8.301], [1.855, 9.149, 9.024], [-2.749, 7.852, 10.199], [-0.705, 5.654, 9.702], [2.754, 5.468, 10.194], [-1.245, 2.518, 10.99], [0.745, 4.447, 11.385], [-1.395, 6.664, 12.064], [-3.604, 5.704, 12.098], [1.198, 6.636, 12.44], [0.28, 8.899, 12.374], [-1.409, 4.3, 12.638], [0.163, 2.211, 13.36], [-1.504, 8.434, 13.872], [2.6, 5.304, 13.929], [-1.283, 3.723, 14.895], [0.347, 9.026, 15.334], [0.926, 3.618, 15.619], [0.747, 6.397, 15.708], [-3.333, 6.388, 15.702], [-1.328, 5.08, 16.88], [2.68, 5.056, 17.163], [-1.235, 7.802, 17.241], [-1.338, 2.364, 17.063], [-3.245, 6.429, 18.564], [0.686, 6.388, 18.587], [0.667, 9.185, 18.623], [0.681, 3.644, 18.558], [-1.271, 2.262, 20.023], [-1.304, 7.788, 20.072], [-1.286, 5.011, 19.972], [2.63, 5.024, 20.047], [0.676, 9.197, 21.487], [0.657, 3.662, 21.518], [0.661, 6.41, 21.444], [-3.238, 6.419, 21.461]]}}], "notes_on_the_results": {"notes": ["the chemical potentials given are in the middle of the range that the two crystals allow; the search could add or remove atoms at those, as if from a reservoir, and the interface energy includes what that gained; had the two crystals been their only source, with pure elements left over, the same cells would give about 0.8 J/m², or less if those elements reacted in turn", "at hole barriers under 0.13 eV the Fermi level is inside r²SCAN's own valence band, whose holes may hold the barrier up", "in all of its cells the two crystals have mixed, so the interface isn't abrupt: the barrier there is that of the mixed layer found, and not of the contact's own crystal and face, and the interface energy includes the heat of that reaction, as far as this thin cell and short search let it go"]}, "run_times": ["structure search with the learned potential PET-MAD, 3 runs (92 to 135 atoms): 338 to 638 s each on 16 vCPUs (AMD EPYC, Intel Xeon).", "r²SCAN relaxation in our DFT code, 3 runs (92 to 135 atoms): 102 to 267 s each on 16 vCPUs (AMD EPYC).", "r²SCAN single point in our DFT code (131 atoms): 611 s on 16 vCPUs (AMD EPYC).", "r²SCAN single point in our DFT code, 2 runs (92 to 135 atoms): 95 to 224 s each on 16 vCPUs (AMD EPYC, Intel Xeon)."]}